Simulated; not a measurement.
{"formula": "HgMoCl5", "space_group": "P-1", "property": "Bader charges", "method": {"name": "r²SCAN+U+rVV10 (U = 2.7 eV on Mo), with Bader's analysis of the density", "program": "our DFT code", "known_error": "In our tests on over 100 crystals, our DFT code's and VASP's mean charges of an element differed by 0.01 e in the median, and by about 0.3 e at most, in perchlorates, where our DFT code's match a calculation with all the electrons."}, "notes": ["Sites are numbered by element in the order of the structure's list, and are given only where an element's atoms differ by 0.05 e or more.", "A Bader charge is not an oxidation state: in a salt it's usually smaller, and in an alloy it also counts how the atoms share the space.", "Our own script averages the atoms' charges, and gives any maximum of the density on a bond between two like atoms of a non-metal or metalloid to those atoms.", "The values leave out spin–orbit coupling.", "The remaining notes are on the crystal's structure and ground state.", "r²SCAN+U+rVV10 can choose the wrong magnetic order, or give one to a crystal that really has none."], "caution": "The crystal's structure or ground state is in some doubt; see the notes after the results.", "structure": {"cell": {"a": 6.238, "b": 7.177, "c": 9.679, "alpha": 82.14, "beta": 67.66, "gamma": 81.05}, "sites": [["Hg", "2i", 0.2115, 0.4063, 0.5972], ["Mo", "1a", 0, 0, 0], ["Mo", "1d", 0.5, 0, 0], ["Cl", "2i", -0.0175, 0.7666, 0.4936], ["Cl", "2i", 0.1457, 0.2164, 0.1128], ["Cl", "2i", 0.2415, 0.7442, 0.0909], ["Cl", "2i", 0.3725, 0.0299, 0.7835], ["Cl", "2i", 0.4094, 0.5477, 0.707]], "relaxed_in": "r²SCAN+U+rVV10 (U = 2.7 eV on Mo)", "starting_structure": "a calculated one from the Alexandria database"}, "values": {"mean_charges_e": {"Hg": 0.87, "Mo": 1.72, "Cl": -0.52}, "charges_of_unlike_sites_e": {"Cl1": -0.43, "Cl2": -0.57, "Cl3": -0.57, "Cl4": -0.57, "Cl5": -0.44}, "mean_basin_volumes_Å3": {"Hg": 23.9, "Mo": 14.1, "Cl": 30.8}}, "ground_state": {"method": "r²SCAN+U+rVV10", "program": "our DFT code", "energy_above_hull_meV_per_atom": 64, "magnetic_order": "ferrimagnetic"}, "notes_on_the_results": {"notes": ["The basins leave out 3% of the cell, where the density is under 0.001 electrons per bohr³.", "The remaining notes are on the crystal's structure and ground state.", "Started from a learned potential's guess instead, DFT relaxes the crystal into another form, with space group C2/m and 27.50 Å³ per atom, which is 5 meV per atom lower, and which the energy above the hull doesn't count.", "Its opposed Mo moments are equal, as in an antiferromagnet, and it counts as ferrimagnetic only because no symmetry relates their sites.", "In rougher runs, whose k-points may differ, another magnetic order lies only 2.6 meV per Mo above the one that is given, and has a gap in r²SCAN+U+rVV10 that is about 0.4 eV narrower.", "A U works against bonds between atoms of Mo or W, and favours moments in their place. In this crystal, atoms of Mo or W have moments, and their polyhedra share edges or faces. Not all such neighbours really bond. But if these do, their moments, their couplings and the gap may be false, and a form with shorter bonds may be more stable.", "The gap in r²SCAN+U+rVV10 may be too narrow, but a U on Mo or W can also open a gap in a crystal that is really a metal."]}, "run_times": {"this_property": ["Our DFT code, r²SCAN+U+rVV10 single point with Bader charges (14 atoms, 96 k-points, spin-polarised): 73 s on 16 vCPUs (Intel Xeon)."]}}